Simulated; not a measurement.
{"formula": "KMgScTe3", "space_group": "P2_1/m", "property": "Bader charges", "method": {"name": "r²SCAN+rVV10, with Bader's analysis of the density", "program": "our DFT code", "known_error": "In our tests on over 100 crystals, our DFT code's and VASP's mean charges of an element differed by 0.01 e in the median, and by about 0.3 e at most, in perchlorates, where our DFT code's match a calculation with all the electrons."}, "notes": ["Sites are numbered by element in the order of the structure's list, and are given only where an element's atoms differ by 0.05 e or more.", "A Bader charge is not an oxidation state: in a salt it's usually smaller, and in an alloy it also counts how the atoms share the space.", "Our own script averages the atoms' charges, and gives any maximum of the density on a bond between two like atoms of a non-metal or metalloid to those atoms.", "The values leave out spin–orbit coupling.", "The remaining notes are on the crystal's structure and ground state.", "The gap in r²SCAN+rVV10 is typically 20 to 30% too narrow, by our tests.", "With spin–orbit coupling a gap in r²SCAN+rVV10 is usually too narrow, so it needn't be nearer the real one than the gap without."], "values": {"mean_charges_e": {"K": 0.82, "Mg": 1.59, "Sc": 1.71, "Te": -1.37}, "charges_of_unlike_sites_e": {"Te1": -1.36, "Te2": -1.19, "Te3": -1.57}, "mean_basin_volumes_Å3": {"K": 22.8, "Mg": 6.8, "Sc": 12.2, "Te": 50.8}}, "structure": {"cell": {"a": 9.206, "b": 4.347, "c": 10.407, "beta": 107.96}, "sites": [["K", "2e", 0.2133, 0.25, 0.243], ["Mg", "2e", 0.0858, 0.25, 0.612], ["Sc", "2e", 0.6685, 0.25, 0.131], ["Te", "2e", 0.1137, 0.25, 0.8784], ["Te", "2e", 0.5359, 0.25, 0.8433], ["Te", "2e", 0.7693, 0.25, 0.4586]], "relaxed_in": "r²SCAN+rVV10", "starting_structure": "a calculated one from the Alexandria database"}, "ground_state": {"method": "r²SCAN+rVV10", "program": "our DFT code", "energy_above_hull_meV_per_atom": 39, "magnetic_order": "none"}, "run_times": {"this_property": ["Our DFT code, r²SCAN+rVV10 single point with Bader charges (12 atoms, 100 k-points): 16 s on 16 vCPUs (Intel Xeon)."]}}